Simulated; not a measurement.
{"formula": "Y2Pd5Au", "space_group": "I4/mmm", "property": "Mössbauer parameters", "of": {"nucleus": "197Au"}, "method": {"name": "r²SCAN", "program": "dft", "known_error": "Those of linear gold(I) were 11 to 38% too small, and those of square-planar gold(III) up to 1.9 mm/s off, most of all where the measured one is near zero."}, "notes": ["Spin–orbit coupling is left out, which can move the gradients at and beside Au. In our tests it moved some heavy elements' by next to nothing, and Bi's in Bi₂Se₃ by over half.", "The line was fitted to shifts from −1.47 to +2.45 mm/s, so one outside that range may be further off.", "The remaining notes are on the crystal's structure and ground state.", "The crystal lies 7 meV per atom above another structure of this formula, one from Alexandria in space group Pbam."], "structure": {"cell": {"a": 5.883, "c": 8.064}, "sites": [["Y", "4c", 0, 0.5, 0], ["Pd", "2a", 0, 0, 0], ["Pd", "8f", 0.25, 0.25, 0.25], ["Au", "2b", 0, 0, 0.5]], "relaxed_in": "r²SCAN", "starting_structure": "a calculated one from the Open Quantum Materials Database"}, "values": {"sites": {"Au": {"isomer_shift_mm_per_s": null, "quadrupole_splitting_mm_per_s": -1.99, "Vzz_1e21_V_per_m2": -18.8, "asymmetry": 0, "Vzz_axis": "along c"}}}, "ground_state": {"method": "r²SCAN", "program": "dft", "energy_above_hull_meV_per_atom": 7, "magnetic_order": "none"}, "notes_on_the_results": {"notes": ["The parameters are for atoms at rest. Velocities are for the γ ray of 77.3 keV. The splitting has the sign of eQVzz, for the ground level's tabulated quadrupole moment Q of +547 mb (Stone, IAEA, INDC(NDS)-0833, 2021).", "At Au the isomer shift comes out as +3.41 mm/s.", "By Löwdin's projections in the DFT code, Au's d orbitals hold 9.62 electrons, and dxy + dx²−y² − (dxz + dyz)/2 − dz² is −0.03, with z along the axis of Vzz. These counts move charge from anions to cations, so they compare only between sites with like neighbours, and to about 0.03 electron. A positive imbalance makes Vzz more positive, but uneven p orbitals, which aren't counted, often outweigh it.", "The isomer shift is against a source in Pt, from the density at the nucleus by a straight line that is fitted to the measured shifts of 12 sites. It misses those by nearly a fifth of their range, so the shift isn't given as a value."]}, "run_times": {"this_property": ["r²SCAN single point with electric field gradients (8 atoms, 14×14×14 k-mesh): 76 s on 4 vCPUs (Intel Xeon).", "r²SCAN single point with electric field gradients on a coarser k-mesh as a check (8 atoms, 11×11×11 k-mesh): 44 s on 4 vCPUs (Intel Xeon).", "r²SCAN single point (8 atoms, 600 k-points): 19 s on 4 vCPUs (AMD EPYC).", "Together these used 9.3 vCPU-minutes."]}}